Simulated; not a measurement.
{"formula": "KNa4CuO2Se", "space_group": "P4/mmm", "property": "refractive index and optical absorption", "method": {"name": "r²SCAN by independent particles, moved to HSE06's gap, without excitons, local fields, phonons or spin–orbit coupling", "program": "dft", "known_error": "In our tests on 54 crystals with direct gaps over 1.2 eV, it missed the refractive index measured below the gap by 3% on average, while Abbe numbers were about a quarter too high, and absorption near the edge was often only half the measured."}, "notes": ["The onsets share the error of HSE06's gap. In our tests on 80 compounds of Cu or Ag, HSE06 missed the measured gap by 0.35 eV on average, and was usually too narrow.", "The remaining notes are on the crystal's structure and ground state.", "r²SCAN binds monovalent Cu in oxides too weakly against divalent Cu and the metal, by about 0.1 eV for each Cu atom in our test against measurement. So it makes Cu₂O unstable against CuO and Cu, though the real one is stable.", "r²SCAN puts Cu's and Ag's filled d levels too high, so such a compound's gap is typically 0.6 to 1.1 eV too narrow, and can close."], "caution": "Some of these results are doubtful; see the notes after them.", "structure": {"cell": {"a": 4.623, "c": 8.712}, "sites": [["K", "1a", 0, 0, 0], ["Na", "4i", 0, 0.5, 0.2541], ["Cu", "1b", 0, 0, 0.5], ["O", "2g", 0, 0, 0.2956], ["Se", "1c", 0.5, 0.5, 0]], "relaxed_in": "r²SCAN", "starting_structure": "a calculated one from the Open Quantum Materials Database"}, "values": {"refractive_index_at_long_wavelengths": 1.81, "electronic_permittivity": 3.26, "refractive_index_at_589_nm": 1.88, "refractive_index_at_589_nm_by_polarisation": {"across c": 1.87, "along c": 1.92}, "birefringence_at_long_wavelengths": 0.05, "birefringence_at_589_nm": 0.05, "abbe_number": 13, "onset_of_direct_absorption_at_1_per_μm_eV": 3.13, "onset_above_band_gap_eV": 0.32, "onset_of_direct_absorption_at_10_per_μm_eV": 4.23, "direct_absorption_at_589_nm_per_μm": 0, "efficiency_of_an_ideal_solar_cell_0.5_μm_thick_by_direct_absorption_percent": 3.3}, "ground_state": {"method": "r²SCAN", "program": "dft", "energy_above_hull_meV_per_atom": 20, "magnetic_order": "none"}, "notes_on_the_results": {"notes": ["Every transition is moved up by 0.90 eV, which makes the least direct gap 2.92 eV, as in HSE06. The band gap in HSE06 is 2.81 eV, and without phonons nothing is absorbed between the two.", "The transition across r²SCAN's least direct gap, at Γ, is forbidden or nearly so: its Kane energy 2|p|²/m is under 0.01 eV. The first transition at that point whose mean Kane energy is 1 eV or more lies 1.46 eV higher.", "The polarisations' onsets lie close together: their spread, from where one reaches 1 per μm to where all do, is 0.04 eV.", "Up to 10 eV, the mean ε₂, smoothed by 0.1 eV, has peaks of 0.59 at 3.6 eV, 4.7 at 4.5 eV, 4.3 at 6.6 eV and 4.4 at 7.7 eV.", "Sunlight (AM1.5G) offers 3.0 mA/cm² above the band gap of 2.81 eV, of which a film 500 nm thick on a mirror, with no reflection at its front, absorbs 1.5 by direct transitions. With only the radiative loss of a perfect absorber with that gap, a film's efficiency would be 3.3%.", "Spin–orbit coupling, which is left out, narrows the band gap by 0.05 eV, and may move the onsets by as much."]}, "run_times": {"this_property": ["HSE06 single point with band energies (9 atoms, 75 k-points, bands at 7 k-points): 20 s on 16 vCPUs (Intel Xeon).", "r²SCAN single point with independent-particle optics (9 atoms, 100 k-points, 50-point k-mesh for the optics, 82 bands, k·p interpolation between the k-points): 29 s on 4 vCPUs (Intel Xeon).", "r²SCAN single point with independent-particle optics (9 atoms, 100 k-points, 1 k-point for the optics, 16 empty bands): 10 s on 4 vCPUs (Intel Xeon).", "Together these used 7.9 vCPU-minutes."]}}